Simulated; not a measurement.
{"formula": "CsRb2SiF7", "space_group": "P4/mbm", "property": "band gap under pressure", "method": {"name": "r²SCAN, from cells of slightly less and more volume with the shape and atoms relaxed, at 0 K", "program": "dft", "known_error": "In our tests of r²SCAN on nine mostly stiff crystals without moments, the gap's dE/d ln V was on average 1.0 eV from the measured one and its dE/dP 7 meV per GPa, though a soft crystal's error per GPa can be many times that."}, "notes": ["The remaining notes are on the crystal's structure and ground state.", "The gap of a halide in r²SCAN is typically 25 to 35% too narrow, by our tests."], "structure": {"cell": {"a": 8.031, "c": 5.859}, "sites": [["Cs", "2a", 0, 0, 0], ["Rb", "4h", 0.1935, 0.6935, 0.5], ["Si", "2d", 0, 0.5, 0], ["F", "2b", 0, 0, 0.5], ["F", "4g", 0.1488, 0.6488, 0], ["F", "8k", 0.3948, 0.8948, 0.2068]], "relaxed_in": "r²SCAN", "starting_structure": "a measured one from the Crystallography Open Database"}, "values": {"gap_slope_with_pressure_meV_per_GPa": 153, "gap_slope_with_log_volume_eV": -4.66, "least_direct_gap_slope_with_log_volume_eV": -4.66, "hydrostatic_bulk_modulus_GPa": 30.5}, "ground_state": {"method": "r²SCAN", "program": "dft", "energy_above_hull_meV_per_atom": 0, "band_gap_eV": 6.63, "magnetic_order": "none"}, "notes_on_the_results": {"notes": ["With 2% less and more volume (steps of 0.02 in ln V), and the shape and atoms relaxed, the pressure changes by +0.64 and −0.57 GPa, which is a bulk modulus of 30.5 GPa. Each 1% of volume changes a by 0.38% and c by 0.24%.", "The r²SCAN gap changes by +95 meV when squeezed and by −92 meV when stretched, so dE/d ln V is −4.66 eV and dE/dP is 152.9 meV per GPa.", "The gap stays direct, so the least direct gap has nearly the same slope."]}, "run_times": {"this_property": ["r²SCAN relaxation in a fixed cell, 5 runs (22 atoms, 175 k-points): from 11 s (1 step) to 25 s (3 steps) on 16 vCPUs (AMD EPYC), summing to 83 s.", "r²SCAN single point with band energies, 3 runs (22 atoms, 24 k-points, bands at 21 k-points): 21 to 22 s each on 4 vCPUs (AMD EPYC), summing to 65 s.", "Together these used 26 vCPU-minutes."]}}